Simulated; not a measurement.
{"formula": "Nb3Mn2Al3", "space_group": "Immm", "property": "plasma frequency and Fermi velocity", "method": {"name": "r²SCAN", "program": "The DFT code and BoltzTraP2 26.3.1", "known_error": "In our tests on 28 metals, its plasma frequencies missed the measured ones by 13% in the median and were mostly too high, most of all in the magnets Fe and FeSn, at 1.7 and 2.6 times the measured."}, "notes": ["BoltzTraP2 interpolated the bands from 390 irreducible k-points. The sums over the Fermi surface are at 300 K, without spin–orbit coupling. The plasma frequency is Drude's, unscreened. All electrons are taken to have one mean free path λ, which isn't calculated. Correlations that make electrons heavier are left out.", "These are the figures of the magnetic order that is given, and can change much with that order.", "The remaining notes are on the crystal's structure and ground state.", "r²SCAN can give a metal moments that are too large, or that the real one lacks, and can choose the wrong order."], "values": {"plasma_frequency_eV": 2.8, "rms_fermi_velocity_1e5_m_per_s": 3.1, "resistivity_times_mean_free_path_1e-16_ohm_m2": 20.5, "lowest_plasma_frequency_eV": 1.94, "highest_plasma_frequency_eV": 3.57, "resistivity_times_mean_free_path_along_best_axis_1e-16_ohm_m2": 13.8, "resistivity_times_mean_free_path_along_worst_axis_1e-16_ohm_m2": 36.6}, "structure": {"cell": {"a": 4.107, "b": 4.068, "c": 15.234}, "sites": [["Nb", "2a", 0, 0, 0], ["Nb", "4j", 0.5, 0, 0.3704], ["Mn", "4i", 0, 0, 0.249], ["Al", "2c", 0.5, 0.5, 0], ["Al", "4j", 0.5, 0, 0.1364]], "relaxed_in": "r²SCAN", "starting_structure": "a calculated one from the Alexandria database"}, "ground_state": {"method": "r²SCAN", "program": "dft", "energy_above_hull_meV_per_atom": 66, "magnetic_order": "antiferromagnetic"}, "notes_on_the_results": {"notes": ["The plasma frequency is 3.57 eV along a, 2.66 along b and 1.94 along c, with a root mean square of 2.80. On their own k-mesh, these sums have 0.50 states per eV and atom at the Fermi level.", "The resistivity times λ is 13.8 × 10⁻¹⁶ Ω m² along a, 21.4 along b and 36.6 along c, with a harmonic mean of 20.5."]}, "run_times": {"this_property": ["r²SCAN single point with band energies, 5 runs (16 atoms, 384 k-points, spin-polarised): from 34 s (bands at 156 k-points) to 60 s (bands at 390 k-points) on 16 vCPUs (AMD EPYC), summing to 3.9 min.", "BoltzTraP2, band interpolation and Boltzmann transport, 3 runs (16 atoms, 22 bands): from 4 s (74 irreducible k-points) to 7 s (390 irreducible k-points) on 4 vCPUs (AMD EPYC), summing to 16 s.", "Together these used 64 vCPU-minutes."]}}